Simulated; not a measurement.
{"formula": "Rb2CuAmCl6", "space_group": "C2/m", "property": "orbital make-up of the electronic states", "method": {"name": "r²SCAN+rVV10, with Löwdin's projections of the states", "program": "our DFT code", "known_error": "In our tests on 61 crystals, our DFT code and VASP agreed within 0.05 eV on a centre and 1 point on a share nine times in ten, but another choice of orbitals often changes a share by 10 to 60% of itself, and typically moves a centre by 0.1 eV, or by 0.3 for an early metal's d and 0.7 for a metal's p."}, "notes": ["Our DFT code projects the states on free atoms' orbitals, made orthogonal by Löwdin's method, and our own script averages over energy, so counts and shares are approximate.", "A shell's centre is the mean energy of the middle 80% of its filled states, over all its element's atoms, and its marks are the means around their 10% and 90% points. Its count includes its share of the bonds, so a formally empty shell has one too.", "Energies are from the Fermi level, and states are counted down to −12 eV, or −17 for Rb 4p, Am 6d and Cl 3p. A shell may have gaps between its marks, so its centre is a mean and needn't be a level. Weight in a distant band can pull a mark far out, and the centre too.", "In reality the 5f states of Am are much changed by spin–orbit coupling and by correlation, which are left out, so their figures are only a rough guide.", "Densities of states are of both spins, and are converged to about 5%, except beside narrow peaks and in dips. Those at the Fermi level are averaged over about 0.1 eV, so beside a steep edge they take in its tail.", "The empty d shell of Rb isn't projected on, though those of Ca, Sr and Ba are. So the other atoms' figures take in part of that weight, and can read up to about a fifth higher than they would beside one of those three.", "The rest of the states lies in shells that aren't named, such as most elements' outer s, or in no orbital, as between the atoms. Most metals' empty p shells aren't projected on, so their neighbours' counts and shares take in part of that weight.", "The d shell of Am is wide enough to take in part of the neighbours' states, so its weight in the filled states and at the Fermi level can be too high.", "These states are calculated without spin–orbit coupling, which would split Rb 4p.", "The remaining notes are on the crystal's structure and ground state.", "Nearly all the compounds of Am from which the hull is built are copies of like elements' compounds, so a missing competing phase is likelier than usual.", "r²SCAN binds monovalent Cu in halides too weakly against divalent Cu and the metal, by 0.3 to 0.5 eV for each Cu atom in our tests against measurement. So it makes the real CuCl, CuBr and CuI unstable, and halides with less Cu too stable.", "A partly filled 5f shell has several states in r²SCAN, and a calculation can end in one that is up to 0.1 eV per atom above the lowest, with another gap and another ranking of the magnetic orders. An order of the 5f electrons can distort a crystal far more here than it really does: in our tests it strained a cubic one by 3.5%. In our tests against measurement, r²SCAN bound trivalent americium too weakly, by about 0.8 eV for each Am atom, and tetravalent by 0.4. So it can make americium divalent where it really isn't.", "The ground state's moments on americium are the spins alone, without the orbital moments that spin–orbit coupling brings. In trivalent americium, the usual kind, the orbital moment cancels the spin, so americium may really have no moment.", "r²SCAN puts the filled 5f levels of americium too high and the empty ones too low, which can close a gap.", "Without a U, r²SCAN+rVV10 can turn an insulating oxide or halide with moments into a metal.", "r²SCAN+rVV10 can give a metal moments that are too large, or that the real one lacks, and can choose the wrong order."], "caution": "The crystal's structure or ground state is in some doubt; see the notes after the results.", "values": {"filled_shells": {"Rb 4p": {"electrons_per_atom": 6.0, "centre_eV": -11.09, "lower_mark_eV": -11.1, "upper_mark_eV": -11.0}, "Cu 3d": {"electrons_per_atom": 9.7, "centre_eV": -1.36, "lower_mark_eV": -3.5, "upper_mark_eV": -0.6}, "Am 6d": {"electrons_per_atom": 1.8, "centre_eV": null, "lower_mark_eV": null, "upper_mark_eV": -3.1}, "Am 5f": {"electrons_per_atom": 6.5, "centre_eV": -0.82, "lower_mark_eV": -2.1, "upper_mark_eV": -0.4}, "Cl 3p": {"electrons_per_atom": 5.5, "centre_eV": -3.82, "lower_mark_eV": -5.1, "upper_mark_eV": -2.7}}, "states_at_the_fermi_level_per_eV_per_atom": 0.34, "mean_states_per_eV_per_atom_in_ranges_from_the_fermi_level": {"−1.5 to 0 eV": 1.03, "−0.3 to 0 eV": 0.22, "0 to 0.3 eV": 0.31, "0 to 1.5 eV": 0.066}, "shares_at_the_fermi_level_percent": {"Am 5f": 69, "Cu 3d": 15, "Cl 3p": 13, "the rest": 2}, "states_at_the_fermi_level_per_eV_per_atom_of_its_element": {"Cu 3d": 0.52, "Am 6d": 0.013, "Am 5f": 2.35, "Cl 3p": 0.073}}, "structure": {"cell": {"a": 12.617, "b": 7.195, "c": 7.242, "beta": 123.28}, "sites": [["Rb", "4i", 0.2552, 0, 0.7651], ["Cu", "2a", 0, 0, 0], ["Am", "2d", 0, 0.5, 0.5], ["Cl", "4i", 0.244, 0, 0.2966], ["Cl", "8j", 0.0295, 0.2366, 0.7933]], "relaxed_in": "r²SCAN+rVV10", "starting_structure": "a guess, made by putting other elements into another crystal's structure, with its cell estimated from like compounds, by learned potentials and a fit to DFT's volumes"}, "ground_state": {"method": "r²SCAN+rVV10", "program": "our DFT code", "energy_above_hull_meV_per_atom": 52, "magnetic_order": "antiferromagnetic", "kind_of_order_is_decided_in_this_method": false}, "notes_on_the_results": {"notes": ["Part of Am 6d lies far down, among the s bands, which pull its lower mark down to −16.1 eV, and can pull its centre too, which comes out at −7.02 eV, so neither is given as a value.", "Within 1.5 eV of the Fermi level the density of states, per eV and atom and averaged over about 0.1 eV, is highest (2.08) at −1.40 eV. It stays above half of that from −1.53 to −1.23 eV, which reaches beyond those 1.5 eV. Within 1.5 eV of the Fermi level it is lowest (0.000) at the upper end of that range.", "The remaining notes are on the crystal's structure and ground state.", "The crystal's relaxation began in space group Fm-3m with 10 atoms in the primitive cell, and didn't keep that symmetry.", "The magnetic order is undecided, since the states that were compared may fill their orbitals differently.", "Against the structure on which the magnetic orders were first compared, the lowest one's relaxation strains the crystal by up to 2.4% and shifts atoms by up to 0.41 Å."]}, "run_times": {"this_property": ["Our DFT code, r²SCAN+rVV10 single point with density of states (20 atoms, 100 k-points, 567-point k-mesh for the density of states, spin-polarised): 4.9 min on 16 vCPUs (Intel Xeon)."]}}